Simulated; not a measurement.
{"material": "amorphous Hf₉₀Al₁₀ oxide", "nominal_atomic_percent": {"Al": 3.39, "Hf": 30.51, "O": 66.1}, "how_its_cells_were_made": "The learned potential PET-MAD-S 1.6 cooled 6 melts of about 100 atoms (starting temperature 4000 to 4500 K) at 96 to 260 K/ps, with its pressure corrected to DFT's, to 45% of their starting temperature, and then to 300 K in a few ps. VASP, in r²SCAN+rVV10 without spin, then relaxed each glass's atoms and volume at 0 K. Springs kept the hot anions from pairing. So fast a quench leaves more disorder than a real glass has, and the composition may really crystallise or unmix.", "cell": "Number 5 of 6. One cell's values scatter about the glass's.", "atoms_in_the_cell": {"Al": 4, "Hf": 31, "O": 68}, "structure": {"method": "A learned potential's quench, last relaxed in r²SCAN+rVV10 by our DFT code.", "cubic_cell_side_angstrom": 10.705, "positions_angstrom": {"Al": [[0.69, 9.21, 2.58], [7.25, 0.53, 5.02], [8.7, 3.41, 1.75], [5.23, 4.88, 5.82]], "Hf": [[2.93, 3.37, 5.48], [3.09, 8.86, 7.12], [7.02, 5.79, 2.93], [4.43, 5.33, 0.83], [2.02, 1.07, 8.34], [3.97, 1.59, 0.6], [5.79, 7.49, 9.15], [7.79, 2.87, 7.49], [6.01, 2.6, 3.35], [7.81, 5.15, 9.87], [2.72, 9.25, 10.56], [7.62, 1.16, 10.67], [1.63, 1.49, 3.15], [0.13, 1.39, 0.35], [4.01, 10.36, 4.47], [0.16, 3.69, 7.77], [0.27, 6.48, 5.33], [5.38, 0.42, 8.15], [9.44, 3.07, 4.68], [3.5, 7.05, 3.66], [5.02, 3.62, 8.84], [10.58, 7.84, 8.4], [1.31, 6.33, 0.07], [1.0, 4.74, 2.73], [5.63, 8.73, 1.49], [0.23, 10.39, 5.46], [7.85, 6.16, 6.4], [8.12, 9.71, 7.48], [8.63, 8.48, 4.07], [2.57, 5.92, 7.88], [8.74, 8.76, 0.42]], "O": [[5.89, 0.4, 3.97], [4.33, 10.38, 6.45], [5.14, 6.69, 2.25], [7.18, 7.94, 2.83], [8.07, 5.05, 1.14], [5.76, 2.29, 7.51], [9.71, 8.65, 2.22], [5.7, 5.48, 9.85], [3.07, 5.5, 9.85], [3.78, 5.61, 4.98], [4.94, 3.32, 5.01], [5.61, 4.38, 2.39], [6.76, 0.14, 6.58], [8.89, 8.8, 9.09], [4.39, 1.84, 2.46], [4.04, 10.26, 0.93], [10.23, 7.33, 10.38], [9.08, 4.2, 8.61], [10.63, 4.7, 4.41], [1.71, 10.4, 6.84], [0.2, 5.05, 0.96], [0.03, 8.61, 4.51], [0.65, 2.35, 9.21], [1.53, 7.47, 6.8], [6.42, 5.87, 4.88], [6.31, 9.31, 8.57], [6.98, 3.33, 9.5], [10.12, 9.52, 7.11], [3.41, 8.41, 5.19], [7.05, 7.54, 0.17], [7.72, 8.26, 6.03], [10.33, 2.96, 2.56], [8.98, 6.58, 4.47], [0.43, 0.21, 2.03], [8.8, 10.42, 4.83], [1.51, 6.6, 3.71], [9.78, 6.68, 7.0], [7.09, 10.02, 0.93], [3.65, 1.98, 8.95], [4.5, 3.47, 0.16], [5.65, 1.05, 10.13], [9.19, 2.59, 0.22], [1.39, 4.91, 6.42], [0.77, 5.56, 8.83], [2.22, 3.47, 3.6], [8.04, 4.01, 3.39], [2.01, 2.03, 1.13], [4.39, 8.89, 3.06], [9.71, 2.27, 6.77], [7.49, 6.62, 8.4], [1.89, 10.15, 3.78], [3.89, 4.44, 7.25], [1.38, 0.0, 10.03], [6.44, 4.66, 7.16], [1.79, 2.51, 6.94], [2.67, 5.71, 1.74], [7.93, 0.98, 8.58], [1.66, 8.29, 1.32], [4.42, 7.88, 10.68], [3.56, 10.08, 8.78], [0.2, 1.52, 4.61], [1.88, 7.92, 9.17], [3.02, 1.43, 4.76], [4.23, 7.26, 7.79], [7.33, 2.13, 1.81], [8.77, 4.37, 6.12], [9.36, 0.0, 0.09], [7.55, 2.22, 5.02]]}}, "density": {"method": "The volume that VASP's r²SCAN+rVV10 gave after the learned potential's quench.", "known_error": "It was 4% from the measured density (root mean square) in 45 oxide glasses and dense films.", "g_per_cm3": 9.11}, "thermal_conductivity": {"method": "Calculated by the harmonic theory of Allen and Feldman, in r²SCAN+rVV10 without spin, by our plane-wave PAW DFT code. That relaxed the cell's atoms again at its volume, to 0.003 eV/Å, and found its force constants by perturbation theory, at 500 eV and Γ. They were interpolated to 4×4×4 wavevectors, with the long-ranged forces of the Born charges. A mode's diffusivity sums its couplings to the others by the heat flux, and we gave that sum's delta function a Gaussian's standard deviation of 1.1 meV, which is four spacings of the lower half of the modes. The modes have Bose–Einstein statistics, and the structure is frozen at every temperature. Anharmonicity, the long free paths of sound waves, any electrons' heat and a film's interfaces are left out.", "known_error": "It usually reads low, and it failed its check on films. For about 55 bulk oxide glasses at room temperature, it gave a median 0.8 of the measured value, and 0.65 to 1.1 for eight in ten. About a quarter of those were measured as diffusivities, which we multiplied by our own heat capacities. For 19 oxide and nitride films the median was 0.8 too, but that range was 0.5 to 1.6, and it predicted the changes between one laboratory's films no better than assuming none. In–Zn and In–Ga–Zn oxides read 0.45 to 0.75, and no oxide of Hf or Zr could be checked. Other temperatures are nearly unchecked, and the cold values can be much lower still, as Si₃N₄'s was at 100 K.", "at_300_k_w_per_m_k": 0.882, "along_x_y_and_z_at_300_k_w_per_m_k": [0.898, 0.866, 0.883], "by_temperature_w_per_m_k": {"100 K": 0.429, "150 K": 0.594, "200 K": 0.721, "250 K": 0.814, "300 K": 0.882, "400 K": 0.968, "500 K": 1.02, "600 K": 1.05}}, "dielectric_response": {"method": "Perturbation theory in r²SCAN+rVV10 by our DFT code, on a shifted 2×2×2 mesh, with the ions' part from the harmonic modes at Γ. One soft mode can dominate that part in a cell.", "known_error": "These weren't themselves checked against measurements. In 356 oxide cells both constants were a median 2% above those of a method in VASP, whose static constant erred by about 25% against measured oxides. That one was 1.6 to 1.8 times too high for five of nine films with much La or Zr, and only 0.4 to 0.6 of the four highest measured constants, those of Nb₂O₅, SrTa₂O₆, LaLuO₃ and a bismuth borate.", "electronic_dielectric_constant": 4.32, "static_dielectric_constant": 19.3, "mean_born_charges_e": {"Al": 2.98, "Hf": 4.99, "O": -2.45}}, "notes_on_the_results": {"remarks": ["1 of the 6 melts showed Bragg peaks at first, and ended amorphous only when cooled again, faster."]}, "run_times": ["r²SCAN+rVV10 relaxation, perturbation theory with a field and Allen–Feldman sums in our DFT code (103 atoms): 909 s on 16 vCPUs (AMD EPYC)."]}